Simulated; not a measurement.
{"formula": "BaPt2Ga4", "space_group": "Immm", "property": "electron–phonon coupling and superconductivity", "method": {"name": "Harmonic phonons and their coupling to the electrons by linear response in PBEsol, with spin–orbit coupling, and then the isotropic Eliashberg equations, with an assumed μ* of 0.13, the conventional value (arXiv:cond-mat/9604124), which we take at the phonons' root mean square energy", "program": "dft", "known_error": "In our tests on 11 heavy superconductors it gave 0.4 to 3.4 times the measured transition temperatures, and typically 0.8 times."}, "notes": ["The mesh of phonons stands for a supercell 11 Å wide. The electrons' smearing of 0.4 eV, with which the phonons were calculated, can hide a weak charge-density wave. For the sums over the Fermi surface, the phonons and their coupling were interpolated onto a much denser mesh.", "With an eighth of the points on the mesh for the Fermi surface, λ comes out within 1%. The full mesh's density of states is within 3% of the converged one. The phonons' own mesh wasn't refined. At q = (0, 0.5, 0.5) and q = (0.5, 0.5, 0) in the reciprocal axes of the cell that is given, where a distortion would double the primitive cell, the phonons are merely interpolated, so an instability there could be missed.", "A transition temperature of zero means that none was found down to 0.1 K.", "It's in PBEsol since we don't run r²SCAN's linear response with spin–orbit coupling."], "caution": "Some of these results are doubtful; see the notes after them.", "values": {"electron_phonon_coupling_lambda": 0.36, "lambda_by_the_element_that_moves": {"Ba": 0.05, "Pt": 0.14, "Ga": 0.17}, "three_lowest_branches_share_of_lambda_percent": 30, "most_strongly_coupled_share_of_the_zone_that_gives_half_of_lambda_percent": 47, "superconducting_temperature_K": 0.0, "superconducting_temperature_at_other_mu_star_K": {"0.10": 0.26, "0.16": 0}, "superconducting_temperature_anisotropic_K": 0.0, "sommerfeld_coefficient_with_phonon_enhancement_mJ_per_K2_per_mol_of_formula_units": 7.7, "states_of_both_spins_at_fermi_level_per_eV_per_atom": 0.35, "plasma_energy_eV": 4.8, "root_mean_square_fermi_speed_1e6_m_per_s": 0.68, "coupling_weighted_logarithmic_mean_phonon_energy_meV": 12, "coupling_weighted_root_mean_square_phonon_energy_meV": 15, "lambda_times_mean_square_phonon_energy_meV2": 84, "phonon_energy_below_which_half_of_lambda_lies_meV": 12, "highest_phonon_energy_meV": 27}, "structure": {"cell": {"a": 4.44, "b": 6.908, "c": 8.781}, "sites": [["Ba", "2a", 0, 0, 0], ["Pt", "4j", 0.5, 0, 0.3245], ["Ga", "8l", 0, 0.1977, 0.3521]], "relaxed_in": "r²SCAN", "starting_structure": "a calculated one from the Alexandria database"}, "ground_state": {"method": "r²SCAN", "program": "dft", "energy_above_hull_meV_per_atom": 15, "magnetic_order": "none"}, "notes_on_the_results": {"notes": ["The values aren't for the structure given, but for the one to which it relaxes again in PBEsol without spin–orbit coupling, where its volume is 2.8% smaller.", "The remaining notes are on the crystal's structure and ground state.", "The crystal lies 15 meV per atom above another structure of this formula, one built by analogy with a form of NdPt₂Ga₄, in space group Pnma."]}, "run_times": {"this_property": ["PBEsol single point, 2 runs (7 atoms): 5 s (72 k-points) and 8 s (720 k-points) on 4 vCPUs.", "PBEsol relaxation (7 atoms, 288 k-points, 6 steps): 33 s on 4 vCPUs (Intel Xeon).", "PBEsol+SOC DFPT electron–phonon coupling with its ground state, Boltzmann resistivity and Eliashberg equations (7 atoms, 432 k-points, 16-point q-mesh, 8,192-point fine k- and q-mesh): 3.3 h on 60 vCPUs (AMD EPYC).", "Together these used 200 vCPU-hours."]}}